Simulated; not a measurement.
{"formula": "CuZn2AlS4", "space_group": "I-42m", "property": "self-trapping of a carrier as a small polaron", "of": {"carrier": "electron"}, "method": {"name": "r²SCAN supercell at one k-point, searched from several distortions in PBEsol, with the carrier's self-interaction avoided by taking its energy from an orbital of the distorted, neutral cell and its forces from a run with a twentieth of it, and corrected for the cell's size", "program": "VASP 6.6.1, with our DFT code for the permittivities, and pydefect 0.10.1 for the correction", "known_error": "In 34 cases in oxides and halides, of which only three were free holes, it agreed with measurement on whether a carrier traps itself."}, "notes": ["A starting distortion around a single atom was calculated for Zn, Cu and Al, and for no other element.", "The remaining notes are on the crystal's structure and ground state.", "r²SCAN puts Cu's and Ag's filled d levels too high, so such a compound's gap is typically 0.6 to 1.1 eV too narrow, and can close."], "structure": {"cell": {"a": 5.343, "c": 10.63}, "sites": [["Cu", "2a", 0, 0, 0], ["Zn", "4d", 0, 0.5, 0.25], ["Al", "2b", 0, 0, 0.5], ["S", "8i", 0.2463, 0.2463, 0.3786]], "relaxed_in": "r²SCAN", "starting_structure": "a calculated one, made by putting other elements into a structure from the Materials Project or the Crystallography Open Database and relaxing it with the learned potential PET-OMat"}, "values": {"trapping_energy_eV": 0.0}, "ground_state": {"method": "r²SCAN", "program": "our DFT code", "energy_above_hull_meV_per_atom": 1, "magnetic_order": "none"}, "notes_on_the_results": {"notes": ["The supercell has 48 atoms, and its images lie 10.0 Å apart. In that cell, at one mean-value k-point, away from Γ, VASP relaxed four starting distortions with PBEsol, in which none bound the electron, and then the likeliest of them with r²SCAN. In r²SCAN, at that k-point, the undistorted cell's lowest empty orbital is 54% on S, 36% on Zn and 5% on Al, counting only what lies within spheres about the atoms, which would miss much of it if it is s-like.", "No self-trapped electron was found. Held on and around one Al (one with 4 S neighbours), it costs 0.96 eV more than a free electron at the conduction-band bottom, and is on the verge of spreading out. So the trapping energy is given as 0. A large polaron, wider than the cell, isn't ruled out."]}, "run_times": {"this_property": ["Our DFT code, r²SCAN single point (8 atoms, 75 k-points): 4 s on 4 vCPUs (AMD EPYC).", "Our DFT code, r²SCAN DFPT Γ-point phonons, permittivity and Born charges with their ground state (8 atoms, 5×5×5 k-mesh, further k-points of its own for the field's response): 45 s on 4 vCPUs (AMD EPYC 9R45).", "pydefect, finite-size charge corrections: 4 s on 4 vCPUs (AMD EPYC)."]}}